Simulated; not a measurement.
{"formula": "EuBO3", "space_group": "P-1", "property": "band gap", "method": {"name": "HSE06, without phonons or spin–orbit coupling", "program": "dft", "known_error": "We have no test on trivalent europium, whose empty 4f level may set the gap, and in our tests on three chalcogenides of divalent europium, whose gaps start from 4f levels, HSE06 was 1 to 1.5 eV narrower than the measured gap."}, "notes": ["The least direct gap is taken within one spin.", "HSE06 with spin–orbit coupling isn't set up here for magnets.", "Spin–orbit coupling, which is left out, splits a partly filled f shell, and may change this gap markedly.", "Coordinates of k are in the reciprocal axes of the conventional cell.", "The remaining notes are on the crystal's structure and ground state.", "A real form can lie above another if it is made at high pressure or temperature. DFT can also misrank two forms, as r²SCAN puts rutile above anatase, and hcp Co above bcc.", "r²SCAN puts Eu's filled 4f levels too high, which narrows the gap of a compound of divalent Eu or closes it, and its volume can be 5% too small. It also binds trivalent Eu too weakly, by about 0.6 eV for each Eu atom beyond its usual error, in our test against measurement.", "r²SCAN can choose the wrong magnetic order, or give one to a crystal that really has none."], "caution": "The crystal's structure or ground state is in some doubt; see the notes after the results.", "structure": {"cell": {"a": 6.257, "b": 6.471, "c": 6.483, "alpha": 92.96, "beta": 106.98, "gamma": 107.3}, "sites": [["Eu", "2i", 0.0462, 0.3363, 0.2664], ["Eu", "2i", 0.4427, 0.2223, 0.8142], ["B", "2i", 0.0198, 0.7797, 0.2405], ["B", "2i", 0.4882, 0.266, 0.2769], ["O", "2i", 0.0365, 0.0338, 0.7752], ["O", "2i", 0.0892, 0.369, 0.6441], ["O", "2i", 0.1493, 0.7124, 0.1286], ["O", "2i", 0.3774, 0.3829, 0.1311], ["O", "2i", 0.3786, 0.8378, 0.7975], ["O", "2i", 0.4465, 0.2537, 0.469]], "relaxed_in": "r²SCAN", "starting_structure": "a measured one from the Crystallography Open Database"}, "values": {"band_gap_eV": 2.81, "gap_type": "indirect", "valence_top_at": "Γ", "conduction_bottom_at": "zone-boundary point k = (0.5, −0.5, 0)", "least_direct_gap_eV": 2.85, "least_direct_gap_at": "Γ", "band_gap_with_spin_orbit_eV": null}, "ground_state": {"method": "r²SCAN", "program": "dft", "energy_above_hull_meV_per_atom": 35, "band_gap_eV": 0.22, "magnetic_order": "ferromagnetic"}, "notes_on_the_results": {"notes": ["Both edges belong to the majority spin.", "The remaining notes are on the crystal's structure and ground state.", "The crystal lies 35 meV per atom above another structure of this formula, one built by analogy with a form of GdBO₃, in space group C2/c.", "Its Eu has a moment of about 6 μB, which marks it as trivalent, or nearly so. The real trivalent ion has no moment in its ground state, since its orbital moment, which is left out here, cancels its spin. r²SCAN also puts its one empty majority-spin 4f level at or just above the Fermi level, which closes any real gap or makes it far too narrow."]}, "run_times": {"this_property": ["HSE06 single point with band energies (20 atoms, 36 k-points, bands at 7 k-points, spin-polarised): 2.6 min on 16 vCPUs (AMD EPYC)."]}}